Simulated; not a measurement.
{"formula": "Ba3Ga3TaSi2O14", "space_group": "P321", "property": "band gap under pressure", "method": {"name": "r²SCAN, from cells of slightly less and more volume with the shape and atoms relaxed, at 0 K", "program": "dft", "known_error": "In our tests of r²SCAN on nine mostly stiff crystals without moments, the gap's dE/d ln V was on average 1.0 eV from the measured one and its dE/dP 7 meV per GPa, though a soft crystal's error per GPa can be many times that."}, "notes": ["The slopes leave out spin–orbit coupling, which can change them.", "The remaining notes are on the crystal's structure and ground state.", "In a wide-gap oxide of Ti, V, Nb, Ta, Mo or W, the gap in r²SCAN is typically 0 to 15% below the measured edge of absorption, by our tests."], "structure": {"cell": {"a": 8.538, "c": 5.195}, "sites": [["Ba", "3e", 0.4311, 0, 0], ["Ga", "3f", 0.7441, 0, 0.5], ["Ta", "1a", 0, 0, 0], ["Si", "2d", "1/3", "2/3", 0.4808], ["O", "2d", "1/3", "2/3", 0.7878], ["O", "6g", 0.1074, 0.2171, 0.7741], ["O", "6g", 0.176, 0.7014, 0.3553]], "relaxed_in": "r²SCAN", "starting_structure": "a measured one from the Crystallography Open Database"}, "values": {"gap_slope_with_pressure_meV_per_GPa": 48.7, "gap_slope_with_log_volume_eV": -4.9, "least_direct_gap_slope_with_log_volume_eV": -4.92, "hydrostatic_bulk_modulus_GPa": 101}, "ground_state": {"method": "r²SCAN", "program": "dft", "energy_above_hull_meV_per_atom": 0, "band_gap_eV": 4.51, "band_gap_with_spin_orbit_eV": 4.5, "magnetic_order": "none"}, "notes_on_the_results": {"notes": ["With 2% less and more volume (steps of 0.02 in ln V), and the shape and atoms relaxed, the pressure changes by +2.09 and −1.94 GPa, which is a bulk modulus of 101 GPa. Each 1% of volume changes a by 0.37% and c by 0.25%.", "The r²SCAN gap changes by +96 meV when squeezed and by −100 meV when stretched, so dE/d ln V is −4.90 eV and dE/dP is 48.7 meV per GPa.", "The least direct gap changes by +96 meV when squeezed and by −101 meV when stretched, so its dE/d ln V is −4.92 eV and its dE/dP is 48.8 meV per GPa."]}, "run_times": {"this_property": ["r²SCAN relaxation in a fixed cell, 5 runs (23 atoms, 144 k-points): from 16 s (2 steps) to 37 s (4 steps) on 16 vCPUs (AMD EPYC), summing to 2.1 min.", "r²SCAN single point with band energies, 3 runs (23 atoms, 36 k-points, bands at 16 k-points): 18 to 23 s each on 4 vCPUs (AMD EPYC), summing to 60 s.", "Together these used 38 vCPU-minutes."]}}